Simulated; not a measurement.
{"formula": "Y8RuPd2", "space_group": "C2/m", "property": "electric field gradients and quadrupole couplings", "method": {"name": "r²SCAN", "program": "our DFT code", "known_error": "In our tests on 74 crystals, none a known magnet or with a U, 83 quadrupole couplings lay typically 10% from the measured ones, but small ones can be far off, and in four salts with nearly degenerate d orbitals Fe's Mössbauer splittings were mostly 1.6 to 3 times too large."}, "notes": ["The gradients are for atoms at rest. Vzz is the tensor's principal value of largest size. A coupling is the size of eQVzz/h, for the isotope's tabulated quadrupole moment Q (Stone, IAEA, INDC(NDS)-0833, 2021). A site's number counts its element's sites in the structure's order.", "The gradient at Pd is what is left of large parts that cancel. In our repeats of gradients over 0.3 × 10²¹ V/m² that passed our other checks, our DFT code's and VASP's sizes differed by over a quarter at 3 of 36 sites of Pd and 12 of 55 of Pt.", "The gradients are those of the magnetic state, whose order, uneven filling of the orbitals or slight distortion can give a site a gradient or an asymmetry that the structure's symmetry forbids. Where it makes a site's atoms differ, the largest is given. An NQR line leaves out the hyperfine field of that order, which would split it."], "caution": "Some of these results are doubtful; see the notes after them.", "structure": {"cell": {"a": 17.243, "b": 5.133, "c": 6.756, "beta": 106.19}, "sites": [["Y", "4i", 0.0897, 0, 0.4368], ["Y", "4i", 0.1643, 0, 0.9697], ["Y", "4i", 0.2995, 0, 0.6858], ["Y", "4i", 0.4668, 0, 0.2064], ["Ru", "2a", 0, 0, 0], ["Pd", "4i", 0.3104, 0, 0.2841]], "relaxed_in": "r²SCAN", "starting_structure": "a calculated one from the Alexandria database"}, "values": {"sites": {"Y1": {"Vzz_1e21_V_per_m2": -5.98, "asymmetry": 0.8}, "Y2": {"Vzz_1e21_V_per_m2": -4.3, "asymmetry": 0.02}, "Y3": {"Vzz_1e21_V_per_m2": 0.85, "asymmetry": 0.94}, "Y4": {"Vzz_1e21_V_per_m2": 3.72, "asymmetry": 0.39}, "Ru": {"Vzz_1e21_V_per_m2": -4.78, "asymmetry": 0.28, "isotope": "101Ru", "quadrupole_coupling_size_MHz": 53.1, "highest_NQR_line_MHz": 15.7}, "Pd": {"Vzz_1e21_V_per_m2": -8.4, "asymmetry": 0.32, "Vzz_axis": "along b", "isotope": "105Pd", "quadrupole_coupling_size_MHz": 134, "highest_NQR_line_MHz": 39.4}}}, "ground_state": {"method": "r²SCAN", "program": "our DFT code", "energy_above_hull_meV_per_atom": 51, "magnetic_order": "ferromagnetic"}, "notes_on_the_results": {"notes": ["By Löwdin's projections, Pd's d orbitals hold 9.25 electrons, and dxy + dx²−y² − (dxz + dyz)/2 − dz² is +0.03, with z along the axis of Vzz. These counts move charge from anions to cations, so they compare only between sites with like neighbours, and to about 0.03 electron. A positive imbalance makes Vzz more positive, but uneven p orbitals, which aren't counted, often outweigh it.", "At Y1, Y2, Y3, Y4 and Ru, a coarser mesh of k-points may change the gradient by up to a quarter, or by 0.04 × 10²¹ V/m² where it is small.", "Where the asymmetry is near 1, Vzz's sign and axis say little.", "The remaining notes are on the crystal's structure and ground state.", "DFT often gives a metal weak moments that the real one lacks, so this one's may not be real."]}, "run_times": {"this_property": ["Our DFT code, r²SCAN single point with electric field gradients, 2 runs (11 atoms, spin-polarised): 53 s (360 k-points) and 1.7 min (768 k-points) on 16 vCPUs (AMD EPYC).", "Our DFT code, r²SCAN single point (11 atoms, 360 k-points, spin-polarised): 69 s on 16 vCPUs (AMD EPYC).", "Together these used 60 vCPU-minutes."]}}